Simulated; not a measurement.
{"series": "dissociative adsorption, as the crystal changes (reaction: B(C₂H₅)₃(g) → B(C₂H₅)₂* + C₂H₅*; face: (11-20); cover of the other sites: none; site: two bonded surface atoms)", "what_changes": "the crystal", "about": "These values are gathered from the members' own records, and the series may have further members that aren't given here. A pair of members is compared in the methods that have both. The methods disagree on it if two put it in opposite orders, each by more than any stated margin, and it's otherwise too close to tell if one is within that margin. Signs are counted likewise. A percentage is null where the mean size is within the margin. Agreement between methods doesn't show that they're right.", "quantities": [{"quantity": "the barrier from the lowest earlier minimum on the surface to the saddle, in eV", "methods_and_checks": ["Plane-wave PAW DFT on slabs in VASP 6.6.1, with no zero-point terms. A learned potential proposed the structures, r²SCAN+rVV10 converged them, and any other method is a single point on those. This sort of step missed our check against measurements. Against 3 measured activation energies of hydrides' and HCl's sticking on Si(001) and Ge(001), with zero-point terms added and the lowest of our mechanisms for each, r²SCAN+rVV10 was off by 0.33 eV on average (98% of their mean size), and too low in each. On the same structures the error was 0.26 eV (77%) in HSE06-D3(BJ), 0.21 eV (62%) in rev-vdW-DF2, 0.19 eV (57%) in RPBE. An apparent activation energy of sticking is only a rough measure of the saddle's energy from the gas. These checks, and any counts of repeated searches, are from calculations in our DFT code, another code. On our DFT code's structures for 81 cases, VASP's barriers and energies differed from that code's by a mean 0.016 eV in r²SCAN+rVV10 (1.4% of their mean size), by 0.009 eV or less in HSE06-D3(BJ) and RPBE (under 1%), and by 0.031 eV in rev-vdW-DF2 (3%). In the 38 quickest of 64 cases that were repeated whole, r²SCAN+rVV10's values differed by a median 0.013 eV (1%). But three of those searches ended with another path or site, and had values up to fourfold, or 1.5 eV, apart. RPBE has no dispersion term, so can put a state that dispersion binds, as it does a large adsorbed molecule, far too high. The methods' agreement is therefore also counted without it."], "members": [{"member": "AlN, at two bonded surface atoms (bare Al and bare N)", "r²SCAN+rVV10": 0.51, "HSE06-D3(BJ)": 0.58, "rev-vdW-DF2": 0.46, "RPBE": 0.22}, {"member": "GaN, at two bonded surface atoms (bare Ga and bare N)", "r²SCAN+rVV10": 0.45, "HSE06-D3(BJ)": 0.44, "rev-vdW-DF2": 0.49, "RPBE": 0.44}], "agreement": {"margin": 0.03, "all methods but RPBE": {"on_each_member's_sign": {"agree": 2, "disagree": 0}, "on_each_pair's_order": {"agree": 0, "disagree": 0, "too_close_to_tell": 1}}, "all methods": {"on_each_member's_sign": {"agree": 2, "disagree": 0}, "on_each_pair's_order": {"agree": 0, "disagree": 1}}, "HSE06-D3(BJ) against r²SCAN+rVV10": {"on_each_member's_sign": {"agree": 2, "disagree": 0}, "on_each_pair's_order": {"agree": 1, "disagree": 0}, "mean_difference": 0.03, "mean_absolute_difference_as_percent_of_the_mean_size": 8.3, "mean_absolute_difference_in_changes_between_members_as_percent_of_their_mean_size": 133.3}, "rev-vdW-DF2 against r²SCAN+rVV10": {"on_each_member's_sign": {"agree": 2, "disagree": 0}, "on_each_pair's_order": {"agree": 0, "disagree": 0, "too_close_to_tell": 1}, "mean_difference": -0.005, "mean_absolute_difference_as_percent_of_the_mean_size": 9.4, "mean_absolute_difference_in_changes_between_members_as_percent_of_their_mean_size": 150.0}, "RPBE against r²SCAN+rVV10": {"on_each_member's_sign": {"agree": 2, "disagree": 0}, "on_each_pair's_order": {"agree": 0, "disagree": 1}, "mean_difference": -0.15, "mean_absolute_difference_as_percent_of_the_mean_size": 31.3, "mean_absolute_difference_in_changes_between_members_as_percent_of_their_mean_size": 466.7}}}, {"quantity": "the largest rise on the whole way from the reactants to the products, any desorption included, in eV", "methods_and_checks": ["Plane-wave PAW DFT on slabs in VASP 6.6.1, with no zero-point terms. A learned potential proposed the structures, r²SCAN+rVV10 converged them, and any other method is a single point on those. This sort of step missed our check against measurements. Against 3 measured activation energies of hydrides' and HCl's sticking on Si(001) and Ge(001), with zero-point terms added and the lowest of our mechanisms for each, r²SCAN+rVV10 was off by 0.33 eV on average (98% of their mean size), and too low in each. On the same structures the error was 0.26 eV (77%) in HSE06-D3(BJ), 0.21 eV (62%) in rev-vdW-DF2, 0.19 eV (57%) in RPBE. An apparent activation energy of sticking is only a rough measure of the saddle's energy from the gas. These checks, and any counts of repeated searches, are from calculations in our DFT code, another code. On our DFT code's structures for 81 cases, VASP's barriers and energies differed from that code's by a mean 0.016 eV in r²SCAN+rVV10 (1.4% of their mean size), by 0.009 eV or less in HSE06-D3(BJ) and RPBE (under 1%), and by 0.031 eV in rev-vdW-DF2 (3%). In the 38 quickest of 64 cases that were repeated whole, r²SCAN+rVV10's values differed by a median 0.013 eV (1%). But three of those searches ended with another path or site, and had values up to fourfold, or 1.5 eV, apart. RPBE has no dispersion term, so can put a state that dispersion binds, as it does a large adsorbed molecule, far too high. The methods' agreement is therefore also counted without it."], "members": [{"member": "AlN, at two bonded surface atoms (bare Al and bare N)", "r²SCAN+rVV10": 0.51, "HSE06-D3(BJ)": 0.58, "rev-vdW-DF2": 0.46, "RPBE": 0.22}, {"member": "GaN, at two bonded surface atoms (bare Ga and bare N)", "r²SCAN+rVV10": 0.45, "HSE06-D3(BJ)": 0.44, "rev-vdW-DF2": 0.49, "RPBE": 0.63}], "agreement": {"margin": 0.03, "all methods but RPBE": {"on_each_member's_sign": {"agree": 2, "disagree": 0}, "on_each_pair's_order": {"agree": 0, "disagree": 0, "too_close_to_tell": 1}}, "all methods": {"on_each_member's_sign": {"agree": 2, "disagree": 0}, "on_each_pair's_order": {"agree": 0, "disagree": 1}}, "HSE06-D3(BJ) against r²SCAN+rVV10": {"on_each_member's_sign": {"agree": 2, "disagree": 0}, "on_each_pair's_order": {"agree": 1, "disagree": 0}, "mean_difference": 0.03, "mean_absolute_difference_as_percent_of_the_mean_size": 8.3, "mean_absolute_difference_in_changes_between_members_as_percent_of_their_mean_size": 133.3}, "rev-vdW-DF2 against r²SCAN+rVV10": {"on_each_member's_sign": {"agree": 2, "disagree": 0}, "on_each_pair's_order": {"agree": 0, "disagree": 0, "too_close_to_tell": 1}, "mean_difference": -0.005, "mean_absolute_difference_as_percent_of_the_mean_size": 9.4, "mean_absolute_difference_in_changes_between_members_as_percent_of_their_mean_size": 150.0}, "RPBE against r²SCAN+rVV10": {"on_each_member's_sign": {"agree": 2, "disagree": 0}, "on_each_pair's_order": {"agree": 0, "disagree": 1}, "mean_difference": -0.055, "mean_absolute_difference_as_percent_of_the_mean_size": 49.0, "mean_absolute_difference_in_changes_between_members_as_percent_of_their_mean_size": 783.3}}}, {"quantity": "the saddle's energy from the gas, in eV", "methods_and_checks": ["Plane-wave PAW DFT on slabs in VASP 6.6.1, with no zero-point terms. A learned potential proposed the structures, r²SCAN+rVV10 converged them, and any other method is a single point on those. This sort of step missed our check against measurements. Against 3 measured activation energies of hydrides' and HCl's sticking on Si(001) and Ge(001), with zero-point terms added and the lowest of our mechanisms for each, r²SCAN+rVV10 was off by 0.33 eV on average (98% of their mean size), and too low in each. On the same structures the error was 0.26 eV (77%) in HSE06-D3(BJ), 0.21 eV (62%) in rev-vdW-DF2, 0.19 eV (57%) in RPBE. An apparent activation energy of sticking is only a rough measure of the saddle's energy from the gas. These checks, and any counts of repeated searches, are from calculations in our DFT code, another code. On our DFT code's structures for 81 cases, VASP's barriers and energies differed from that code's by a mean 0.016 eV in r²SCAN+rVV10 (1.4% of their mean size), by 0.009 eV or less in HSE06-D3(BJ) and RPBE (under 1%), and by 0.031 eV in rev-vdW-DF2 (3%). In the 38 quickest of 64 cases that were repeated whole, r²SCAN+rVV10's values differed by a median 0.013 eV (1%). But three of those searches ended with another path or site, and had values up to fourfold, or 1.5 eV, apart. RPBE has no dispersion term, so can put a state that dispersion binds, as it does a large adsorbed molecule, far too high. The methods' agreement is therefore also counted without it."], "members": [{"member": "AlN, at two bonded surface atoms (bare Al and bare N)", "r²SCAN+rVV10": -1.71, "HSE06-D3(BJ)": -1.92, "rev-vdW-DF2": -1.55, "RPBE": -0.02}, {"member": "GaN, at two bonded surface atoms (bare Ga and bare N)", "r²SCAN+rVV10": -1.39, "HSE06-D3(BJ)": -1.54, "rev-vdW-DF2": -1.08, "RPBE": 0.63}], "agreement": {"margin": 0.03, "all methods but RPBE": {"on_each_member's_sign": {"agree": 2, "disagree": 0}, "on_each_pair's_order": {"agree": 1, "disagree": 0}}, "all methods": {"on_each_member's_sign": {"agree": 0, "disagree": 1, "too_close_to_tell": 1}, "on_each_pair's_order": {"agree": 1, "disagree": 0}}, "HSE06-D3(BJ) against r²SCAN+rVV10": {"on_each_member's_sign": {"agree": 2, "disagree": 0}, "on_each_pair's_order": {"agree": 1, "disagree": 0}, "mean_difference": -0.18, "mean_absolute_difference_as_percent_of_the_mean_size": 11.6, "mean_absolute_difference_in_changes_between_members_as_percent_of_their_mean_size": 18.7}, "rev-vdW-DF2 against r²SCAN+rVV10": {"on_each_member's_sign": {"agree": 2, "disagree": 0}, "on_each_pair's_order": {"agree": 1, "disagree": 0}, "mean_difference": 0.235, "mean_absolute_difference_as_percent_of_the_mean_size": 15.2, "mean_absolute_difference_in_changes_between_members_as_percent_of_their_mean_size": 46.9}, "RPBE against r²SCAN+rVV10": {"on_each_member's_sign": {"agree": 0, "disagree": 1, "too_close_to_tell": 1}, "on_each_pair's_order": {"agree": 1, "disagree": 0}, "mean_difference": 1.85, "mean_absolute_difference_as_percent_of_the_mean_size": 119.7, "mean_absolute_difference_in_changes_between_members_as_percent_of_their_mean_size": 103.1}}}, {"quantity": "the adsorption energy, in eV", "methods_and_checks": ["Plane-wave PAW DFT on slabs in VASP 6.6.1, with no zero-point terms. A learned potential proposed the structures, r²SCAN+rVV10 converged them, and any other method is a single point on those. This sort of step missed our check against measurements. Against 3 measured activation energies of hydrides' and HCl's sticking on Si(001) and Ge(001), with zero-point terms added and the lowest of our mechanisms for each, r²SCAN+rVV10 was off by 0.33 eV on average (98% of their mean size), and too low in each. On the same structures the error was 0.26 eV (77%) in HSE06-D3(BJ), 0.21 eV (62%) in rev-vdW-DF2, 0.19 eV (57%) in RPBE. An apparent activation energy of sticking is only a rough measure of the saddle's energy from the gas. These checks, and any counts of repeated searches, are from calculations in our DFT code, another code. On our DFT code's structures for 81 cases, VASP's barriers and energies differed from that code's by a mean 0.016 eV in r²SCAN+rVV10 (1.4% of their mean size), by 0.009 eV or less in HSE06-D3(BJ) and RPBE (under 1%), and by 0.031 eV in rev-vdW-DF2 (3%). In the 38 quickest of 64 cases that were repeated whole, r²SCAN+rVV10's values differed by a median 0.013 eV (1%). But three of those searches ended with another path or site, and had values up to fourfold, or 1.5 eV, apart. RPBE has no dispersion term, so can put a state that dispersion binds, as it does a large adsorbed molecule, far too high. The methods' agreement is therefore also counted without it."], "members": [{"member": "AlN, at two bonded surface atoms (bare Al and bare N)", "r²SCAN+rVV10": -2.22, "HSE06-D3(BJ)": -2.5, "rev-vdW-DF2": -2.01, "RPBE": -0.23}, {"member": "GaN, at two bonded surface atoms (bare Ga and bare N)", "r²SCAN+rVV10": -1.84, "HSE06-D3(BJ)": -1.98, "rev-vdW-DF2": -1.57, "RPBE": 0.19}], "agreement": {"margin": 0.03, "all methods but RPBE": {"on_each_member's_sign": {"agree": 2, "disagree": 0}, "on_each_pair's_order": {"agree": 1, "disagree": 0}}, "all methods": {"on_each_member's_sign": {"agree": 1, "disagree": 1}, "on_each_pair's_order": {"agree": 1, "disagree": 0}}, "HSE06-D3(BJ) against r²SCAN+rVV10": {"on_each_member's_sign": {"agree": 2, "disagree": 0}, "on_each_pair's_order": {"agree": 1, "disagree": 0}, "mean_difference": -0.21, "mean_absolute_difference_as_percent_of_the_mean_size": 10.3, "mean_absolute_difference_in_changes_between_members_as_percent_of_their_mean_size": 36.8}, "rev-vdW-DF2 against r²SCAN+rVV10": {"on_each_member's_sign": {"agree": 2, "disagree": 0}, "on_each_pair's_order": {"agree": 1, "disagree": 0}, "mean_difference": 0.24, "mean_absolute_difference_as_percent_of_the_mean_size": 11.8, "mean_absolute_difference_in_changes_between_members_as_percent_of_their_mean_size": 15.8}, "RPBE against r²SCAN+rVV10": {"on_each_member's_sign": {"agree": 1, "disagree": 1}, "on_each_pair's_order": {"agree": 1, "disagree": 0}, "mean_difference": 2.01, "mean_absolute_difference_as_percent_of_the_mean_size": 99.0, "mean_absolute_difference_in_changes_between_members_as_percent_of_their_mean_size": 10.5}}}, {"quantity": "the reaction energy, in eV", "methods_and_checks": ["Plane-wave PAW DFT on slabs in VASP 6.6.1, with no zero-point terms. A learned potential proposed the structures, r²SCAN+rVV10 converged them, and any other method is a single point on those. This sort of step missed our check against measurements. Against 3 measured activation energies of hydrides' and HCl's sticking on Si(001) and Ge(001), with zero-point terms added and the lowest of our mechanisms for each, r²SCAN+rVV10 was off by 0.33 eV on average (98% of their mean size), and too low in each. On the same structures the error was 0.26 eV (77%) in HSE06-D3(BJ), 0.21 eV (62%) in rev-vdW-DF2, 0.19 eV (57%) in RPBE. An apparent activation energy of sticking is only a rough measure of the saddle's energy from the gas. These checks, and any counts of repeated searches, are from calculations in our DFT code, another code. On our DFT code's structures for 81 cases, VASP's barriers and energies differed from that code's by a mean 0.016 eV in r²SCAN+rVV10 (1.4% of their mean size), by 0.009 eV or less in HSE06-D3(BJ) and RPBE (under 1%), and by 0.031 eV in rev-vdW-DF2 (3%). In the 38 quickest of 64 cases that were repeated whole, r²SCAN+rVV10's values differed by a median 0.013 eV (1%). But three of those searches ended with another path or site, and had values up to fourfold, or 1.5 eV, apart. RPBE has no dispersion term, so can put a state that dispersion binds, as it does a large adsorbed molecule, far too high. The methods' agreement is therefore also counted without it."], "members": [{"member": "AlN, at two bonded surface atoms (bare Al and bare N)", "r²SCAN+rVV10": -2.45, "HSE06-D3(BJ)": -2.71, "rev-vdW-DF2": -2.25, "RPBE": -0.59}, {"member": "GaN, at two bonded surface atoms (bare Ga and bare N)", "r²SCAN+rVV10": -2.48, "HSE06-D3(BJ)": -2.62, "rev-vdW-DF2": -2.16, "RPBE": -0.54}], "agreement": {"margin": 0.03, "all methods but RPBE": {"on_each_member's_sign": {"agree": 2, "disagree": 0}, "on_each_pair's_order": {"agree": 0, "disagree": 0, "too_close_to_tell": 1}}, "all methods": {"on_each_member's_sign": {"agree": 2, "disagree": 0}, "on_each_pair's_order": {"agree": 0, "disagree": 0, "too_close_to_tell": 1}}, "HSE06-D3(BJ) against r²SCAN+rVV10": {"on_each_member's_sign": {"agree": 2, "disagree": 0}, "on_each_pair's_order": {"agree": 0, "disagree": 0, "too_close_to_tell": 1}, "mean_difference": -0.2, "mean_absolute_difference_as_percent_of_the_mean_size": 8.1, "mean_absolute_difference_in_changes_between_members_as_percent_of_their_mean_size": null}, "rev-vdW-DF2 against r²SCAN+rVV10": {"on_each_member's_sign": {"agree": 2, "disagree": 0}, "on_each_pair's_order": {"agree": 0, "disagree": 0, "too_close_to_tell": 1}, "mean_difference": 0.26, "mean_absolute_difference_as_percent_of_the_mean_size": 10.5, "mean_absolute_difference_in_changes_between_members_as_percent_of_their_mean_size": null}, "RPBE against r²SCAN+rVV10": {"on_each_member's_sign": {"agree": 2, "disagree": 0}, "on_each_pair's_order": {"agree": 0, "disagree": 0, "too_close_to_tell": 1}, "mean_difference": 1.9, "mean_absolute_difference_as_percent_of_the_mean_size": 77.1, "mean_absolute_difference_in_changes_between_members_as_percent_of_their_mean_size": null}}}]}